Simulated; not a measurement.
{"formula": "K5Br4F", "space_group": "I4/mmm", "property": "band gap", "method": {"name": "HSE06, without phonons or spin–orbit coupling, but for the values that name the coupling", "program": "dft"}, "notes": ["The change that spin–orbit coupling makes to the gap is from HSE06 made self-consistent with it."], "structure": {"cell": {"a": 4.534, "c": 31.358}, "sites": [["K", "2a", 0, 0, 0], ["K", "4e", 0, 0, 0.2002], ["K", "4e", 0, 0, 0.4137], ["Br", "4e", 0, 0, 0.0976], ["Br", "4e", 0, 0, 0.3049], ["F", "2b", 0, 0, 0.5]], "relaxed_in": "r²SCAN+rVV10", "starting_structure": "a calculated one from the Alexandria database"}, "values": {"band_gap_eV": 5.36, "gap_type": "direct", "valence_top_at": "Γ", "conduction_bottom_at": "Γ", "least_direct_gap_eV": 5.36, "band_gap_with_spin_orbit_eV": 5.19, "least_direct_gap_with_spin_orbit_eV": 5.19}, "ground_state": {"method": "r²SCAN+rVV10", "program": "dft", "energy_above_hull_meV_per_atom": 71, "band_gap_eV": 4.63, "magnetic_order": "none"}, "notes_on_the_results": {"on_the_method": {"known_error": "In our tests on ten ionic halides to which it gave 4 to 6 eV, HSE06 was 1.1 to 2.6 eV narrower than the measured band gap."}}, "run_times": {"this_property": ["HSE06 single point with band energies (10 atoms, 25 k-points, bands at 4 k-points): 13 s on 16 vCPUs (Intel Xeon).", "r²SCAN+SOC single point with band energies (10 atoms, 25 k-points, with a search for the band edges over many further k-points): 15 s on 16 vCPUs (Intel Xeon).", "HSE06+SOC single point (10 atoms, 25 k-points): 26 s on 16 vCPUs (AMD EPYC).", "r²SCAN single point, 2 runs (10 atoms): 8 s (25 k-points) and 13 s (128 k-points) on 4 vCPUs (Intel Xeon).", "r²SCAN single point with band energies, 2 runs (10 atoms, 25 k-points): 8 s (bands at 3 k-points) and 21 s (bands at 49 k-points) on 4 vCPUs (Intel Xeon).", "Together these used 18 vCPU-minutes."]}}